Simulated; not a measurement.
{"material": "SrAu2Sn2", "space_group": "P4/nmm (129)", "method": "Plane-wave PAW DFT in our DFT code, on a perfect, fully ordered crystal, which may really be disordered, or stable only at another pressure or temperature. The main method, r²SCAN, relaxed it at 0 K within its space group, and searched its primitive cell for a lower electronic or magnetic state. Its Fermi surface is in r²SCAN, PBEsol, LAK (the meta-GGA of Lebeda, Aschebrock and Kümmel), HSE06 and r²SCAN with spin–orbit coupling, all from that structure and any moments, with no further search. Spin–orbit coupling is left out unless it's named. The interpolated bands were cut into sheets at a row of energies, for a thermal mean at 295 K, and Chambers's formula was summed over the electrons' semiclassical orbits on them, without magnetic breakdown. Except in any section on phonons, the scattering isn't calculated. Every state is assumed to have either the same mean free path λ or the same relaxation time, whose size then cancels from the weak-field Hall coefficient. In r²SCAN, PBEsol, LAK, HSE06 and r²SCAN with spin–orbit coupling the sheets are the program's coarser ones, since the run with the usual ones failed. The Hall tensors for assumed scattering in r²SCAN, PBEsol, LAK, HSE06 and r²SCAN with spin–orbit coupling, at 295 K, and any bands' parts of them, come instead from further runs, in which our own code summed the weak-field limit of Chambers's formula over the sheets' triangles, with no orbits. Those sheets were cut at the usual accuracy, though in r²SCAN, PBEsol, LAK, HSE06 and r²SCAN with spin–orbit coupling without the program's optional refinement.", "definitions": "The Hall tensor R is that of E = (R B) × J, and is negative for electrons. Its mean is a third of its trace. The Hall density is 1/|eR|, from that mean, and counts the carriers only for a single round pocket. ρλ is the resistivity times an equal path, and its mean is that of the mean conductivity. The Hall mobility is the size of the mean R over the mean resistivity, so in an anisotropic metal it mixes directions. It's left out where the anisotropy is extreme, or puts it above the mobility for every choice of axes. The ballistic conductance is per area of the named plane. x lies along a, y in the plane of a and b, and z at right angles to both.", "tests": "Our tests, as shares of a Hall tensor's largest component (or of 0.5e-10 m³/C, if that is more), for assumed scattering: in the main method, finer meshes and sheets moved about 4,000 metals' tensors at 0 K by a median 0.3%, about one in 100 by over 10%, and the worst by 56%. Our own sum over the triangles stands in for the orbits where the usual sheets failed, where ρλ differs over tenfold between directions, or where the tensors at 0 and 295 K lie very far apart. In PBEsol, VASP with BoltzTraP2 repeated 131 cells of up to 8 atoms within a median 2.5% for equal paths and 5% for equal times, though a tenth were over about 20% off, and the worst 73%. The finer settings moved the mean transverse magnetoresistance at 100 T nm by a median 0.3% of itself and up to 20%, where it's over 0.001%. HSE06's k-mesh is twice as coarse as the others', and neither it nor the phonons' meshes were tested.", "lab_check": "Our Hall coefficients missed their lab check, which was fixed beforehand for equal paths. In 15 nonmagnetic compounds at room temperature, two of them silicides and none an aluminide, the main method's differed from the measured ones by a median 59%, with one sign wrong, and 5 of 14 elements' signs were wrong too. For equal times the compounds' differed by 57%, with no sign wrong. With the phonons' own scattering they differed by 39%, with no sign wrong, in the 14 that gave a value. Most of the measurements are of films or were read off figures, and three doubtful ones were left out. Other studies of three of our worst misses, which we looked for only afterwards, differ from those used by up to tenfold and lie nearer to ours, so these figures may overstate our errors up to twofold.", "series": ["Crystals in P4/nmm with 2+2 Au, 2 Sr and 2+2 X in the primitive cell: Hall coefficients"], "doubts": ["Some of these results are doubtful; see the notes after them."], "with_the_phonons'_scattering": "Its phonons weren't calculated, so its stability is unchecked too.", "Hall_coefficient_at_295_K_for_assumed_scattering_1e-10_m3_C": {"r²SCAN": {"equal_mean_free_paths": {"field along a": 5.06, "field along c": -1.67, "mean": 2.82}, "equal_relaxation_times": {"field along a": 5.99, "field along c": -1.56, "mean": 3.47}}, "PBEsol": {"equal_mean_free_paths": {"field along a": 4.86, "field along c": -1.6, "mean": 2.7}, "equal_relaxation_times": {"field along a": 5.88, "field along c": -1.57, "mean": 3.4}}, "LAK": {"equal_mean_free_paths": {"field along a": 4.88, "field along c": -1.28, "mean": 2.83}, "equal_relaxation_times": {"field along a": 5.74, "field along c": -1.53, "mean": 3.31}}, "HSE06": {"equal_mean_free_paths": {"field along a": 4.94, "field along c": -0.946, "mean": 2.98}, "equal_relaxation_times": {"field along a": 5.97, "field along c": -0.654, "mean": 3.76}}, "r²SCAN with spin–orbit coupling": {"equal_mean_free_paths": {"field along a": 4.67, "field along c": -2.04, "mean": 2.44}, "equal_relaxation_times": {"field along a": 4.86, "field along c": -1.93, "mean": 2.6}}}, "its_mean_for_equal_paths": {"sign": "All 5 methods with a value have it positive, though they share that assumption.", "range_across_methods_1e-10_m3_C": 0.54, "as_percent_of_their_mean_size": 20.0}, "from_that_mean": {"r²SCAN": {"sign": "as of holes", "Hall_density_1e22_per_cm3": 2.21, "Hall_density_per_atom": 0.557, "Hall_mobility_for_each_nm_of_path_cm2_V_s": 1.79}, "PBEsol": {"sign": "as of holes", "Hall_density_1e22_per_cm3": 2.31, "Hall_density_per_atom": 0.581, "Hall_mobility_for_each_nm_of_path_cm2_V_s": 1.73}, "LAK": {"sign": "as of holes", "Hall_density_1e22_per_cm3": 2.21, "Hall_density_per_atom": 0.556, "Hall_mobility_for_each_nm_of_path_cm2_V_s": 1.8}, "HSE06": {"sign": "as of holes", "Hall_density_1e22_per_cm3": 2.1, "Hall_density_per_atom": 0.528, "Hall_mobility_for_each_nm_of_path_cm2_V_s": 1.87}, "r²SCAN with spin–orbit coupling": {"sign": "as of holes", "Hall_density_1e22_per_cm3": 2.56, "Hall_density_per_atom": 0.645, "Hall_mobility_for_each_nm_of_path_cm2_V_s": 1.47}}, "by_band_in_r²SCAN_for_equal_paths": {"about": "The bands near the Fermi level, upwards in energy, but for those with next to no part. Two that a screw axis sticks together on a face of the zone count as one.", "bands": [{"percent_of_the_conductivity": 1.6, "part_of_the_mean_Hall_coefficient_1e-10_m3_C": 0.871}, {"percent_of_the_conductivity": 66.1, "part_of_the_mean_Hall_coefficient_1e-10_m3_C": 2.74}, {"percent_of_the_conductivity": 32.3, "part_of_the_mean_Hall_coefficient_1e-10_m3_C": -0.795}]}, "magnetoresistance": {"about": "The rise of the resistivity in a field, in % and to no finer than 0.001, for equal paths. It depends only on the field times the path. A mean is over fields and currents along x, y and z. These values have no lab check.", "transverse_mean": {"r²SCAN": {"100 T nm": 3.1, "1000 T nm": 65.0}, "PBEsol": {"100 T nm": 3.3, "1000 T nm": 69.0}, "LAK": {"100 T nm": 3.1, "1000 T nm": 64.0}, "HSE06": {"100 T nm": 3.1, "1000 T nm": 63.0}, "r²SCAN with spin–orbit coupling": {"100 T nm": 2.8, "1000 T nm": 65.0}}, "longitudinal_mean": {"r²SCAN": {"100 T nm": 1.3, "1000 T nm": 19.0}, "PBEsol": {"100 T nm": 1.4, "1000 T nm": 19.0}, "LAK": {"100 T nm": 1.3, "1000 T nm": 18.0}, "HSE06": {"100 T nm": 1.4, "1000 T nm": 20.0}, "r²SCAN with spin–orbit coupling": {"100 T nm": 1.1, "1000 T nm": 17.0}}, "in_r²SCAN_at_100_T_nm": {"field along x": {"current along x": 1.3, "current along y": 1.8, "current along z": 5.0}, "field along y": {"current along x": 1.8, "current along y": 1.3, "current along z": 5.0}, "field along z": {"current along x": 2.6, "current along y": 2.6, "current along z": 1.5}}}, "Fermi_surface": {"r²SCAN": {"rho_lambda_1e-16_ohm_m2": {"along a": 13.5, "along c": 23.6, "mean": 15.7}, "mean_speed_1e5_m_s": 8.79, "ballistic_conductance_1e15_S_m2": {"(001)": 0.35, "(100)": 0.525, "(110)": 0.51, "(101)": 0.514, "(111)": 0.505}}, "PBEsol": {"rho_lambda_1e-16_ohm_m2": {"along a": 13.4, "along c": 23.3, "mean": 15.6}, "mean_speed_1e5_m_s": 8.28, "ballistic_conductance_1e15_S_m2": {"(001)": 0.354, "(100)": 0.526, "(110)": 0.513, "(101)": 0.517, "(111)": 0.509}}, "LAK": {"rho_lambda_1e-16_ohm_m2": {"along a": 13.4, "along c": 23.7, "mean": 15.7}, "mean_speed_1e5_m_s": 9.04, "ballistic_conductance_1e15_S_m2": {"(001)": 0.346, "(100)": 0.527, "(110)": 0.512, "(101)": 0.517, "(111)": 0.506}}, "HSE06": {"rho_lambda_1e-16_ohm_m2": {"along a": 13.8, "along c": 22.9, "mean": 15.9}, "mean_speed_1e5_m_s": 9.7, "ballistic_conductance_1e15_S_m2": {"(001)": 0.358, "(100)": 0.515, "(110)": 0.501, "(101)": 0.507, "(111)": 0.496}}, "r²SCAN with spin–orbit coupling": {"rho_lambda_1e-16_ohm_m2": {"along a": 13.9, "along c": 26.8, "mean": 16.5}, "mean_speed_1e5_m_s": 8.25, "ballistic_conductance_1e15_S_m2": {"(001)": 0.318, "(100)": 0.504, "(110)": 0.493, "(101)": 0.492, "(111)": 0.486}}}, "at_0_K": {"Hall_coefficient_1e-10_m3_C": {"r²SCAN": {"equal_mean_free_paths": {"field along a": 4.9, "field along c": -1.04, "mean": 2.92}, "equal_relaxation_times": {"field along a": 5.99, "field along c": -1.62, "mean": 3.46}}}, "largest_change_of_a_component_with_finer_meshes_and_sheets_in_r²SCAN": {"equal_mean_free_paths": {"1e-10_m3_C": 0.006, "percent_of_the_largest_component": 0.1}, "equal_relaxation_times": {"1e-10_m3_C": 0.009, "percent_of_the_largest_component": 0.2}}}, "copper_calculated_likewise": {"Hall_coefficient_at_295_K_1e-10_m3_C": {"with_the_phonons'_scattering": {"r²SCAN": -0.399, "PBEsol": -0.389, "RPBE": -0.477}, "equal_mean_free_paths": {"r²SCAN": -0.357, "PBEsol": -0.358, "LAK": -0.35, "HSE06": -0.375}, "equal_relaxation_times": {"r²SCAN": -0.452, "PBEsol": -0.453, "LAK": -0.444, "HSE06": -0.472}}, "transverse_magnetoresistance_at_100_T_nm_percent": {"r²SCAN": 0.027, "PBEsol": 0.027, "LAK": 0.027, "HSE06": 0.028}}, "structure_in_r²SCAN": {"conventional_cell": {"lengths_A": [4.7166, 4.7166, 11.3106], "angles_deg": [90.0, 90.0, 90.0]}, "primitive_vectors_A": [[4.7166, 0.0, 0.0], [0.0, 4.7166, 0.0], [0.0, 0.0, 11.3106]], "fractional_sites": [["Sr", 0.5, 0.0, 0.2387], ["Sr", 0.0, 0.5, 0.7613], ["Au", 0.0, 0.0, 0.0], ["Au", 0.5, 0.5, 0.0], ["Au", 0.5, 0.0, 0.6356], ["Au", 0.0, 0.5, 0.3644], ["Sn", 0.0, 0.0, 0.5], ["Sn", 0.5, 0.5, 0.5], ["Sn", 0.5, 0.0, 0.8723], ["Sn", 0.0, 0.5, 0.1277]]}, "notes_on_the_results": {"doubts": ["In HSE06 the program warned of a possible lower state, with a gap or unpaired spins, though true metals can get that warning too. None was searched for."]}, "run_times": ["r²SCAN relaxation of the crystal, with a search for lower electronic states, in our DFT code (10 atoms): 152 s on 32 vCPUs (AMD EPYC).", "r²SCAN Fermi sheets at 295 K, with their orbits in a magnetic field, in our DFT code, in which at least one calculation stopped for want of memory: 81 s on 16 vCPUs (Intel Xeon).", "r²SCAN Fermi sheets at 295 K, with their orbits in a magnetic field, in our DFT code (10 atoms): 50 s on 16 vCPUs (AMD EPYC).", "r²SCAN Fermi sheets at 0 K, with their orbits in a magnetic field, in our DFT code, 2 runs (10 atoms): 44 to 69 s each on 16 vCPUs (Intel Xeon).", "PBEsol Fermi sheets at 295 K, with their orbits in a magnetic field, in our DFT code, in which at least one calculation stopped for want of memory: 50 s on 16 vCPUs (Intel Xeon).", "PBEsol Fermi sheets at 295 K, with their orbits in a magnetic field, in our DFT code (10 atoms): 127 s on 16 vCPUs (Intel Xeon).", "LAK Fermi sheets at 295 K, with their orbits in a magnetic field, in our DFT code, in which at least one calculation stopped for want of memory: 68 s on 16 vCPUs (Intel Xeon).", "LAK Fermi sheets at 295 K, with their orbits in a magnetic field, in our DFT code (10 atoms): 77 s on 16 vCPUs (Intel Xeon).", "HSE06 Fermi sheets at 295 K, with their orbits in a magnetic field, in our DFT code, in which at least one calculation stopped for want of memory: 201 s on 16 vCPUs (AMD EPYC 9755).", "HSE06 Fermi sheets at 295 K, with their orbits in a magnetic field, in our DFT code (10 atoms): 100 s on 16 vCPUs (Intel Xeon).", "r²SCAN with spin–orbit coupling Fermi sheets at 295 K, with their orbits in a magnetic field, in our DFT code, in which at least one calculation stopped for want of memory: 176 s on 16 vCPUs (Intel Xeon).", "r²SCAN with spin–orbit coupling Fermi sheets at 295 K, with their orbits in a magnetic field, in our DFT code (10 atoms): 72 s on 16 vCPUs (AMD EPYC).", "r²SCAN Fermi sheets at 295 K, for the sum over their triangles, in our DFT code (10 atoms): 38 s on 16 vCPUs (AMD EPYC).", "PBEsol Fermi sheets at 295 K, for the sum over their triangles, in our DFT code (10 atoms): 51 s on 16 vCPUs (Intel Xeon).", "LAK Fermi sheets at 295 K, for the sum over their triangles, in our DFT code (10 atoms): 37 s on 16 vCPUs (AMD EPYC).", "HSE06 Fermi sheets at 295 K, for the sum over their triangles, in our DFT code (10 atoms): 102 s on 16 vCPUs (AMD EPYC).", "r²SCAN with spin–orbit coupling Fermi sheets at 295 K, for the sum over their triangles, in our DFT code (10 atoms): 195 s on 16 vCPUs (Intel Xeon)."]}